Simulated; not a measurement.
{"formula": "ZrCoPdZn", "space_group": "F-43m", "property": "Bader charges", "method": {"name": "r²SCAN, with Bader's analysis of the density", "program": "our DFT code", "known_error": "In our tests on over 100 crystals, our DFT code's and VASP's mean charges of an element differed by 0.01 e in the median, and by about 0.3 e at most, in perchlorates, where our DFT code's match a calculation with all the electrons."}, "notes": ["A Bader charge is not an oxidation state: in a salt it's usually smaller, and in an alloy it also counts how the atoms share the space.", "Our own script averages the atoms' charges, and gives any maximum of the density on a bond between two like atoms of a non-metal or metalloid to those atoms.", "Electrons between the atoms, as in an electride, count as an atom's unless the density has a maximum there.", "The remaining notes are on the crystal's structure and ground state.", "r²SCAN puts the magnetic metals Cr, Fe and Co too low in energy beside many of their compounds, so one that has been made can seem unstable, most of all where that element is among its competing phases.", "r²SCAN can give a metal moments that are too large, or that the real one lacks, and can choose the wrong order."], "structure": {"cell": {"a": 6.252}, "sites": [["Zr", "4a", 0, 0, 0], ["Co", "4c", 0.25, 0.25, 0.25], ["Pd", "4d", 0.75, 0.75, 0.75], ["Zn", "4b", 0.5, 0.5, 0.5]], "relaxed_in": "r²SCAN", "starting_structure": "a calculated one from the Open Quantum Materials Database"}, "values": {"mean_charges_e": {"Zr": 1.6, "Co": -0.48, "Pd": -1.16, "Zn": 0.04}, "mean_basin_volumes_Å3": {"Zr": 13.1, "Co": 15.1, "Pd": 19.5, "Zn": 13.5}}, "ground_state": {"method": "r²SCAN", "program": "our DFT code", "energy_above_hull_meV_per_atom": 38, "magnetic_order": "antiferromagnetic"}, "run_times": {"this_property": ["Our DFT code, r²SCAN single point with Bader charges (8 atoms, 720 k-points, spin-polarised): 96 s on 4 vCPUs (Intel Xeon)."]}}